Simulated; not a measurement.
{"formula": "FeCo2AuN", "space_group": "P4/mmm", "property": "optical response and colour of a metal", "method": {"name": "r²SCAN", "program": "dft", "known_error": "In our tests on 21 metals, its reflectance near 633 nm missed the measured one by 4 percentage points in the median, but by 19 to 28 in copper, TiN and AuAl₂, and in an earlier test by 38 in VN."}, "notes": ["The spectrum is that of independent particles, without local fields or spin–orbit coupling. The free electrons' damping isn't calculated, but taken as 0.1 eV. The transitions between bands are smeared by 0.1 eV, and their lifetimes, which would smooth peaks and dips, are left out.", "A reflectance is a flat surface's at normal incidence, and the colour is that of its mirror reflection in daylight. They and ε are means over polarisations. The film is free-standing and has that mean ε, and the sunlight is AM1.5G. The sphere is far smaller than the wavelength, and a value for a range is a mean over photon energy.", "r²SCAN puts the filled d bands of Au too high, so any transitions from them begin too low, in a true metal by some tenths of an eV. These are the figures of the magnetic order that is given, and can change much with that order. The plasma energy and colour can be far off if the moments are false.", "The lowest plasmon is taken as the first energy at which ε₁ rises through zero with an ε₂ under 2, or under 5 if that zero is sharp. The strongest peak of energy loss can lie far higher. Over 8 eV ε₁ often grazes zero, so the plasmon can be many eV wide, and another zero could have counted. Its energy hasn't been tested against measurement.", "The remaining notes are on the crystal's structure and ground state.", "r²SCAN can give a metal moments that are too large, or that the real one lacks, and can choose the wrong order.", "r²SCAN puts the magnetic metals Cr, Fe and Co too low in energy beside many of their compounds, so this crystal's energy above the hull may be too high."], "values": {"unscreened_plasma_energy_of_free_electrons_eV": 3.68, "least_unscreened_plasma_energy_over_polarisations_eV": 3.5, "polarisation_of_plasmon_and_onset": "along c", "lowest_plasmon_eV": 10.69, "interband_onset_eV": null, "reflectance_percent": {"450 nm": 48, "550 nm": 50, "633 nm": 49, "650 nm": 49}, "permittivity_at_633_nm": {"ε1": 5.1, "ε2": 19}, "interband_ε2": {"0.5 eV": 39, "0.75 eV": 37, "1 eV": 28, "1.25 eV": 22, "1.5 eV": 19, "2 eV": 19, "3 eV": 13, "5 eV": 12}, "colour_CIELAB": {"L*": 76, "a*": 0, "b*": 2, "C*": 2}, "sunlight_absorbed_by_an_opaque_piece_percent": 47, "daylight_through_a_10_nm_film_percent": 25, "width_of_hyperbolic_range_eV": 0.0, "absorption_of_a_small_sphere_in_water_um2_per_um3": {"400 to 700 nm": 14, "700 to 1350 nm": 5.9}, "mean_interband_ε2_from_800_to_2500_nm": 29}, "structure": {"cell": {"a": 3.811, "c": 3.91}, "sites": [["Fe", "1a", 0, 0, 0], ["Co", "2e", 0, 0.5, 0.5], ["Au", "1c", 0.5, 0.5, 0], ["N", "1b", 0, 0, 0.5]], "relaxed_in": "r²SCAN", "starting_structure": "a calculated one from the Alexandria database"}, "ground_state": {"method": "r²SCAN", "program": "dft", "energy_above_hull_meV_per_atom": 62, "magnetic_order": "ferromagnetic"}, "notes_on_the_results": {"notes": ["The free electrons' plasma energy is 3.68 eV (3.5 across c and 4.0 along c). The plasmon is given for light polarised along c, where the crystal conducts best. That polarisation's ε₁ first rises through zero at 1.35 eV, but with an ε₂ of 17 that is too damped to count as a plasmon. The lowest zero that is sharp, or has little loss, is the plasmon at 10.69 eV.", "Up to 8 eV, the mean ε₂ of the transitions between bands has a local peak of 13 at 4.7 eV. For light polarised along c, the ε₂ of the transitions between bands is already over 1 at 0.3 eV, the lowest energy that is looked at, so no onset is given. A clear window, in which it stays under 1 just above the plasmon, is looked for only where the plasmon lies under 5 eV.", "The absorption of a small sphere of it in water has no strong, clear peak between 0.5 and 5 eV, but rises to 46 μm² per μm³ by 5 eV. The sphere's plasmon needs ε₁ near −3.5 and a small ε₂.", "From 0.69 eV to 1.19 eV, ε₁ is negative for one polarisation and positive for another, and that is the widest of several such stretches. But to count as hyperbolic it has to be larger in size than ε₂ in both, and no such range is 0.05 eV wide. Within that stretch it comes nearest at 1.02 eV, where ε is 2.7 + 31i across c and −5.2 + 25i along c."]}, "run_times": {"this_property": ["r²SCAN single point with independent-particle optics (5 atoms, 1,458 k-points, 76 bands, k·p interpolation between the k-points, spin-polarised): 1.8 min on 4 vCPUs (AMD EPYC)."]}}